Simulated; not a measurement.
{"material": "TiAl on BeTe(110)", "family": "semiconductors under one contact", "design": {"semiconductor": "BeTe", "face": "(110)", "contact": "TiAl"}, "name": "TiAl on BeTe(110)", "semiconductor": "BeTe", "semiconductor_face": "(110)", "contact": "TiAl", "contact_structure": "L1₀", "contact_space_group": "P4/mmm", "spin": "none, so any magnetic order is left out", "terminating_element": null, "segregated_element": null, "method": "Periodic cells of alternating semiconductor and contact, each with two interfaces and its own orientation of the contact, which takes the strain. The learned potential PET-MAD chose each cell's endings and arrangement. Our DFT code then relaxed all but the semiconductor's middle in r²SCAN (PAW, 480 eV). A barrier joins r²SCAN's Fermi level to the bulk's HSE06 band edges through the electrostatic potential in that middle, with spin–orbit coupling in the valence edge. It and the interface energy are means of the cell's two interfaces. The interface energy is against the bulk semiconductor and the strained contact, whose strain energy is the learned potential's, at the chemical potentials given, and against the pure element for any added atoms. A relaxation has settled once its forces are under 0.12 eV/Å and the next step promises under 0.03 eV, or once they are under 0.35 eV/Å and two steps have gained under 0.03 eV.", "check_against_measurements": {"summary": "The calculated electron barriers were compared with 84 published values, for cleanly laid metals and a few silicides on 16 semiconductors, and their difference between two semiconductors under one contact was 0.42 eV off (root mean square), or 0.38 eV without two partly finished cases. Diamond, SiC, GaN and ZnO were then set aside, as their barriers had been 0.6 to 1.2 eV off in separate checks of changing the contact, and on the other eleven it was 0.30 eV off, against 0.58 eV for predicting none, with barriers that were 0.16 eV too low on average, and nearly 0.4 eV on ZnS, ZnTe and CdTe. The difference between two contacts on one III–V crystal was worse than predicting none, and so was that between two nitrides or other such compounds on Si or Ge. On Ge, counting a later comparison, six of the seven contacts that were calculated under 0.35 eV measure 0.49 to 0.60. The ordered alloys, InAs, GaSb, AlSb, AlP, BP, BAs, BeTe, CdSe, the polar faces of CdS, compound contacts on any of these but Si and Ge, hole barriers, interface energies and the effect of changing the face are unchecked.", "properties": {"electron barrier": {"bar": "missed, with an error in a change of 0.42 eV, against a bar of 0.40 and 1.50 for predicting no change, once two partly finished cases are counted", "least_change_taken_as_resolved": "0.45 eV"}}, "failed": {"a barrier's change between two contacts on one III–V crystal": "an error in a change of 0.22 eV, against a bar of 0.40 and 0.17 for predicting no change", "a barrier's change between two nitrides or other such compounds on Si or Ge": "an error in a change of 0.36 eV, against a bar of 0.40 and 0.26 for predicting no change"}}, "notes": ["with one cell, the barrier is that of the arrangement found, and another search could give a different one", "every interface is clean and at 0 K; the search lets the outer 3 to 4 Å of each crystal mix, which for a reactive metal can take up most or all of the contact, as that may be only 11 Å thick", "the search is short and can miss the lowest arrangement, and the barriers have no image lowering or band bending", "the k-mesh is shifted to leave out the zone's centre, so states at a band's very edge aren't sampled; a negative barrier means that the Fermi level lies in the band, and its size is rough", "VASP supplied the band edges' small steps from the k-mesh to the true extrema, and the spin–orbit shift"], "caution": "Some of these results are doubtful; see the notes after them.", "electron_barrier_eV": 0.97, "hole_barrier_eV": 1.44, "hse06_band_gap_eV": 2.41, "interface_energy_J_per_m2": 0.46, "values_are": "means over the cells", "cells_without_a_result": 0, "barrier_standard_error_eV": 0.14, "barrier_standard_error_is": "from the 0.14 eV by which such a contact's cells usually scatter", "chemical_potentials_against_the_elements_eV": {"Be": -0.47, "Te": -0.47, "Ti": -0.45, "Al": -0.45}, "cells": [{"contact_face": "(110)", "contact_strains_percent": [0.7, -1.5], "area_angstrom2": 45.3, "formula": "Al16Be24Te28Ti20", "electron_barrier_eV": 0.97, "hole_barrier_eV": 1.44, "interface_energy_J_per_m2": 0.46, "k_mesh": [4, 4, 1], "largest_force_eV_per_angstrom": 0.061, "relaxation_settled": true, "thickest_mixed_layer_angstrom": 0.0, "contact_atoms": 36, "contact_atoms_over_3.6_angstrom_from_the_semiconductors": 24, "structure_from_the_learned_potential": {"lattice_angstrom": [[4.002, 5.66, 0.0], [-4.002, 5.66, 0.0], [-2.015, -0.018, 39.292]], "species": ["Ti", "Ti", "Ti", "Ti", "Al", "Al", "Al", "Al", "Ti", "Ti", "Ti", "Ti", "Te", "Te", "Te", "Te", "Be", "Be", "Be", "Be", "Te", "Te", "Be", "Be", "Te", "Te", "Te", "Te", "Be", "Be", "Te", "Te", "Be", "Be", "Te", "Te", "Be", "Be", "Te", "Te", "Be", "Be", "Te", "Te", "Be", "Be", "Te", "Te", "Be", "Be", "Te", "Te", "Be", "Be", "Te", "Te", "Be", "Be", "Be", "Be", "Te", "Te", "Te", "Te", "Ti", "Ti", "Ti", "Ti", "Al", "Al", "Al", "Al", "Ti", "Ti", "Ti", "Ti", "Al", "Al", "Al", "Al", "Ti", "Ti", "Ti", "Ti", "Al", "Al", "Al", "Al"], "cartesian_positions_angstrom": [[0.005, 8.507, -17.816], [0.005, 2.847, -17.816], [0.005, 5.66, -17.8], [0.005, 11.32, -17.8], [-1.998, 7.075, -16.514], [2.005, 7.075, -16.514], [-1.997, 4.244, -16.384], [2.006, 4.244, -16.384], [0.004, 8.503, -15.01], [0.004, 2.842, -15.01], [0.005, 5.592, -14.95], [0.005, 11.252, -14.95], [2.005, 7.016, -13.642], [-1.997, 7.016, -13.642], [0.006, 9.922, -12.204], [0.006, 4.262, -12.204], [2.007, 8.594, -11.813], [-1.996, 8.595, -11.814], [0.005, 11.331, -10.049], [0.005, 5.67, -10.048], [-1.995, 7.065, -9.95], [2.007, 7.065, -9.948], [-1.999, 8.492, -7.963], [2.003, 8.493, -7.962], [0.002, 9.904, -8.049], [0.004, 4.243, -8.048], [-2.001, 7.075, -6.004], [2.001, 7.075, -6.004], [-4.002, 5.66, -6.004], [0.0, 5.66, -6.004], [0.0, 9.905, -4.002], [0.0, 4.245, -4.002], [-2.001, 8.49, -4.002], [-2.001, 2.83, -4.002], [-2.001, 7.075, -2.001], [2.001, 7.075, -2.001], [0.0, 0.0, -2.001], [0.0, 5.66, -2.001], [0.0, 9.905, 0.0], [0.0, 4.245, 0.0], [2.001, 2.83, 0.0], [-2.001, 2.83, 0.0], [-2.001, 7.075, 2.001], [2.001, 7.075, 2.001], [-4.002, 5.66, 2.001], [0.0, 5.66, 2.001], [0.0, 9.905, 4.002], [0.0, 4.245, 4.002], [2.001, 2.83, 4.002], [-2.001, 2.83, 4.002], [-2.001, 7.075, 6.004], [2.001, 7.075, 6.004], [-4.002, 5.66, 6.004], [0.0, 5.66, 6.004], [-0.001, 4.22, 7.957], [-0.001, 9.881, 7.957], [-2.003, 8.482, 8.02], [2.0, 8.481, 8.02], [-0.002, 11.42, 9.812], [-0.002, 5.76, 9.812], [1.999, 7.086, 10.194], [-2.003, 7.086, 10.194], [-0.009, 4.175, 11.633], [-0.009, 9.836, 11.633], [1.994, 8.409, 12.935], [-2.007, 8.409, 12.936], [-2.01, 5.661, 12.998], [1.992, 5.66, 12.998], [-0.009, 1.4, 14.369], [-0.009, 7.06, 14.37], [-0.009, 9.891, 14.502], [-0.009, 4.231, 14.502], [1.993, 8.474, 15.786], [-2.009, 8.474, 15.786], [1.992, 5.661, 15.803], [-2.01, 5.661, 15.803], [-0.009, 4.237, 17.241], [-0.009, 7.072, 17.214], [-0.009, 9.897, 17.241], [-0.009, 1.412, 17.214], [1.992, 5.655, 18.642], [1.993, 8.486, 18.636], [-2.01, 5.655, 18.642], [-2.01, 8.486, 18.636], [-0.01, 4.241, 20.062], [-0.01, 7.066, 20.035], [-0.01, 9.901, 20.062], [-0.01, 1.406, 20.036]]}, "structure_relaxed_in_r2scan": {"lattice_angstrom": [[4.002, 5.66, 0.0], [-4.002, 5.66, 0.0], [-2.016, -0.024, 39.32]], "species": ["Ti", "Ti", "Ti", "Ti", "Al", "Al", "Al", "Al", "Ti", "Ti", "Ti", "Ti", "Te", "Te", "Te", "Te", "Be", "Be", "Be", "Be", "Te", "Te", "Be", "Be", "Te", "Te", "Te", "Te", "Be", "Be", "Te", "Te", "Be", "Be", "Te", "Te", "Be", "Be", "Te", "Te", "Be", "Be", "Te", "Te", "Be", "Be", "Te", "Te", "Be", "Be", "Te", "Te", "Be", "Be", "Te", "Te", "Be", "Be", "Be", "Be", "Te", "Te", "Te", "Te", "Ti", "Ti", "Ti", "Ti", "Al", "Al", "Al", "Al", "Ti", "Ti", "Ti", "Ti", "Al", "Al", "Al", "Al", "Ti", "Ti", "Ti", "Ti", "Al", "Al", "Al", "Al"], "cartesian_positions_angstrom": [[0.006, 8.511, -17.828], [0.006, 2.851, -17.828], [0.006, 5.681, -17.809], [0.006, 11.341, -17.809], [-1.995, 7.08, -16.55], [2.007, 7.08, -16.55], [-1.995, 4.249, -16.414], [2.007, 4.249, -16.414], [0.006, 8.474, -15.057], [0.006, 2.813, -15.057], [0.006, 5.594, -14.97], [0.006, 11.254, -14.97], [2.007, 7.034, -13.655], [-1.995, 7.034, -13.655], [0.005, 9.927, -12.13], [0.005, 4.266, -12.13], [2.006, 8.584, -11.818], [-1.996, 8.584, -11.818], [0.002, 11.331, -10.058], [0.003, 5.671, -10.058], [-1.999, 7.074, -9.934], [2.004, 7.074, -9.935], [-2.0, 8.498, -7.974], [2.002, 8.498, -7.974], [0.002, 9.91, -8.024], [0.001, 4.25, -8.024], [-2.001, 7.075, -6.004], [2.001, 7.075, -6.004], [-4.002, 5.66, -6.004], [0.0, 5.66, -6.004], [0.0, 9.905, -4.002], [0.0, 4.245, -4.002], [-2.001, 8.49, -4.002], [-2.001, 2.83, -4.002], [-2.001, 7.075, -2.001], [2.001, 7.075, -2.001], [0.0, 0.0, -2.001], [0.0, 5.66, -2.001], [0.0, 9.905, 0.0], [0.0, 4.245, 0.0], [2.001, 2.83, 0.0], [-2.001, 2.83, 0.0], [-2.001, 7.075, 2.001], [2.001, 7.075, 2.001], [-4.002, 5.66, 2.001], [0.0, 5.66, 2.001], [0.0, 9.905, 4.002], [0.0, 4.245, 4.002], [2.001, 2.83, 4.002], [-2.001, 2.83, 4.002], [-2.001, 7.075, 6.004], [2.001, 7.075, 6.004], [-4.002, 5.66, 6.004], [0.0, 5.66, 6.004], [-0.003, 4.227, 7.939], [-0.003, 9.887, 7.939], [-2.004, 8.484, 8.046], [1.998, 8.484, 8.046], [-0.006, 11.402, 9.817], [-0.006, 5.742, 9.817], [1.996, 7.084, 10.121], [-2.007, 7.084, 10.121], [-0.008, 4.187, 11.646], [-0.008, 9.847, 11.646], [1.994, 8.407, 12.958], [-2.009, 8.407, 12.958], [-2.009, 5.628, 13.046], [1.993, 5.628, 13.045], [-0.008, 1.401, 14.399], [-0.008, 7.061, 14.399], [-0.008, 9.892, 14.536], [-0.008, 4.231, 14.536], [1.993, 8.491, 15.794], [-2.009, 8.491, 15.794], [1.993, 5.661, 15.813], [-2.01, 5.661, 15.813], [-0.008, 4.242, 17.249], [-0.008, 7.082, 17.216], [-0.008, 9.902, 17.249], [-0.008, 1.421, 17.216], [1.993, 5.665, 18.653], [1.993, 8.495, 18.652], [-2.01, 5.665, 18.653], [-2.01, 8.495, 18.652], [-0.009, 4.249, 20.088], [-0.009, 7.07, 20.056], [-0.009, 9.909, 20.088], [-0.009, 1.409, 20.056]]}}], "notes_on_the_results": {"notes": ["in cell 1 the two interfaces together are rich in the semiconductor's anions, as the search could choose among a face's endings and add atoms; a real contact with fewer to draw on could have another barrier", "the chemical potentials given are in the middle of the range that the two crystals allow; the search could add or remove atoms at those, as if from a reservoir, and the interface energy includes what that gained; had the two crystals been their only source, with pure elements left over, the same cells would give about 1.1 J/m², or less if those elements reacted in turn"]}, "run_times": ["structure search with the learned potential PET-MAD, 5 runs (88 to 196 atoms): 319 to 698 s each on 16 vCPUs (AMD EPYC, Intel Xeon).", "r²SCAN relaxation in our DFT code (88 atoms): 58 s on 16 vCPUs (AMD EPYC).", "r²SCAN single point in our DFT code (88 atoms): 306 s on 16 vCPUs (AMD EPYC)."]}